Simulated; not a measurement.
{"formula": "BiFeO3", "space_group": "R3c", "property": "core-level shift in X-ray photoemission", "of": {"line": "Fe 2p", "reference": "LaFePO, in space group 129"}, "method": {"name": "r²SCAN without a U or spin–orbit coupling, with a core electron taken out of one atom in a supercell of 80 atoms, and the valence electrons relaxed (ΔSCF). Our own script subtracts the reference crystal's result", "program": "VASP 6.6.1, with our DFT code and pydefect 0.10.1 for a charged supercell's images", "known_error": "Our only tests on magnets were ten lines of Fe, Co, Ni, NiO, Co₃Sn₂S₂, CuBi₂O₄ and VN (to which r²SCAN gives moments), of which divalent Cu's lay 1.5 eV below the measured one, and the others from 0.7 below to 0.4 above, while in ionic oxides without moments most lines were about 1 eV too high."}, "notes": ["The hole leaves the supercell charged. The screening part includes a correction of +0.25 eV for its periodic images, with the electrons' permittivity of 7.5 to 8.5 that our DFT code gives in PBEsol+U.", "Counted from the valence band's top, as the known error's measurements of such crystals are too, a shift tells as much of that top as of the atom's charge. Counted from the Fermi level, as most spectra are, the line would lie higher by up to that top's real distance from the conduction band. The top is r²SCAN's, whose error differs between kinds of state, so a small shift between two crystals with unlike tops may be the functional's.", "A positive shift is a higher binding energy than the reference's. The initial-state part is from the level's depth in the ground state, and the screening part is positive where the hole is screened less well than in the reference. Satellites, vibrations and surfaces are left out.", "The level's depth is from the crystal's own cell, and the screening part from two runs of the supercell with the same settings, with the hole and without. There the hole's atom is a species of its own, and the others may have softer PAW files.", "The reference was calculated at its structure as relaxed in r²SCAN.", "The remaining notes are on the crystal's structure and ground state.", "In our tests on oxides, the gap in r²SCAN with a U missed measured ones by 0.5 eV on average, and was about as often too wide as too narrow.", "r²SCAN+U can choose the wrong magnetic order, or give one to a crystal that really has none."], "caution": "Some of these results are doubtful; see the notes after them.", "values": {"binding_energy_shift_eV": null, "counted_from": "the valence band's top", "reference_counted_from": "the Fermi level"}, "structure": {"cell": {"a": 5.587, "c": 13.907}, "sites": [["Bi", "6a", 0, 0, 0], ["Fe", "6a", 0, 0, 0.2207], ["O", "18b", 0.1094, 0.352, 0.2853]], "relaxed_in": "r²SCAN+U (U = 2.5 eV on Fe)", "starting_structure": "a measured one from the Crystallography Open Database"}, "ground_state": {"method": "r²SCAN+U", "program": "our DFT code", "energy_above_hull_meV_per_atom": 4, "magnetic_order": "antiferromagnetic"}, "notes_on_the_results": {"notes": ["With the hole, its atom's moment went from 3.8 to −0.2 μB, which is more than an electron that screens it could do. The electrons have probably ended in another spin state, so these numbers aren't counted as this crystal's values.", "These are the figures that aren't counted. Fe: 709.19 eV, which is 2.39 higher than in LaFePO: +0.93 from the level's depth in the ground state, and +1.46 from the screening of the hole.", "The spins were started in the crystal's antiferromagnetic order, but without its U. The reference, LaFePO, is calculated with no moments allowed, so any shift includes what the moments themselves do. The calculated moment on Fe, if it is real, would split the line into a multiplet. That is left out, since the level is averaged over both spins, so a spectrum's tallest peak may lie elsewhere.", "In r²SCAN, whose gaps are usually too narrow, the hole pulls an empty level down to the valence band, and 0.2 electrons fall into it. That makes the energy less sure than usual. If a real hole does so too, its line has satellites, and this is the energy of its best screened part."]}, "run_times": {"this_property": ["Our DFT code, PBEsol+U DFPT permittivity and Born charges with their ground state (10 atoms, 196 k-points, 256-point k-mesh for the field's response in a reduced basis, spin-polarised): 2.9 min on 16 vCPUs (AMD EPYC).", "pydefect, image-charge correction: 3 s on 4 vCPUs (AMD EPYC).", "Its runs, timed or not, include those on its reference."]}}